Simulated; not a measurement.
{"fragment": "SiH2F", "formula": "SiH2F", "face": "NiSi₂(111)", "about": "Part of a network of reactions for the thermal atomic layer deposition of NiSi2 on itself. The slab was cut from the crystal at rev-vdW-DF2's lattice (a = 5.437 Å), and is 10.9 Å thick, with its lowest 50% of atoms held and Si outermost. In rev-vdW-DF2 it had the lowest surface energy of 18 endings of 9 low-index faces that aren't polar, each in its smallest cell, at chemical potentials midway between those of the film's equilibria with its two neighbouring solids. In rev-vdW-DF2's tests of this slab with Cl, CO and an adatom, a finer k-mesh than the energies' moved an energy of adsorption by up to 0.02 eV (2.5%), a wider cell (where the site was the same) by 0.009 eV (1.1%), and more held layers by 0.01 eV (1.2%), where the percentages are of those energies' mean size.", "method": "Plane-wave PAW DFT. rev-vdW-DF2 made the structures and vibrations, from starts that learned potentials proposed, and r²SCAN+rVV10, optB88-vdW and RPBE are single points on those structures. optB88-vdW is close kin to rev-vdW-DF2, so their agreement shows little, and RPBE has no dispersion, so it binds large fragments too weakly. A star marks what is adsorbed. Each fragment is alone in its cell on a clean face, where a film that grows is crowded and rough. Energies are electronic, with no zero-point energy unless they say so. The slab is Ni36Si72, with its lowest 54 atoms held, in a cell of 1.15 nm² by 27.5 Å, with a dipole correction. Its k-mesh is 2×2 shifted for structures and 3×3 shifted for energies, which are extrapolated from a Gaussian smearing of 0.2 eV. Each energy had a search for lower electronic states. rev-vdW-DF2's also tested for a magnet, and the other methods have spin only where it found one. Free molecules and solids were relaxed in rev-vdW-DF2 too, in cells and meshes of their own, and each method has one cutoff for them and the slab. Atoms count as bonded within 1.22 times the sum of their covalent radii plus 0.1 Å, and hollows of different stacking aren't told apart. Wavenumbers are with the slab held still, so by the reduced mass the stretch of a bond to one of its atoms is too low, by up to about half where that atom is much the lighter.", "search": "The learned potential PET-MAD relaxed 40 starts, which were made by docking it at random sites. It then tried 16 changes to the lowest. Another learned potential relaxed 96 more starts. DFT relaxed 4 of the proposed structures.", "known_errors": ["Against 9 binding energies of H, O and small molecules on Ru, Rh and Ir, derived from measurements, the mean absolute error was 0.33 eV (29% of the mean size) in rev-vdW-DF2, 0.49 (43%) in r²SCAN+rVV10, 0.33 (29%) in optB88-vdW and 0.29 (25%) in RPBE. In rev-vdW-DF2, all of them were too strong. RPBE's error is mostly that of NH₃ and two alkanes, which it binds too weakly or not at all. In rev-vdW-DF2, 7 differences between them of over 0.2 eV (0.61 on average) were 25% off, and 100% had the right sign. So rev-vdW-DF2 missed our pass mark (0.2 eV and 25%, with differences under 50% off and 85% right in sign). Trends between faces are barely tested. No measured case had a halogen, a precursor or a large ligand, or was on Mo or a compound.", "A random 75 early fragments were searched again, about three times as hard and from another seed. In rev-vdW-DF2 that found a state over 0.1 eV lower (3% of a mean formation energy) in 6 of them, by at most 0.8 eV. The larger ones among them had had about 50 to 65 starts on PET-MAD, where later ones have 112."], "first_starts_that_became_something_else_on_PET-MAD": {"SiHF* + H*": 2, "SiH2* + F*": 2}, "formation_energy_eV": {"reaction": "HF(g) + SiH4(g) → SiH2F* + 1.5 H2(g)", "rev-vdW-DF2": -1.74, "r²SCAN+rVV10": -1.89, "optB88-vdW": -1.82, "RPBE": -1.25, "range": "0.64 eV, 38% of their mean size (0.15 eV without RPBE)", "signs": "agree"}, "in_rev-vdW-DF2": {"bonded": "Si to 1 Si", "bonds_to_the_slab_Å": {"Si2–Si(s)": [2.34]}, "own_bonds_Å": {"F1–Si2": 1.62, "Si2–H3": 1.5, "Si2–H4": 1.5}, "bader_charge_e": 0.04, "bader_charges_e": {"F1": -0.86, "Si2": 2.19, "H3": -0.65, "H4": -0.65}, "work_function_eV": {"clean": 4.74, "with_it": 4.93}, "largest_move_of_a_slab_atom_Å": 0.05, "wavenumbers_cm-1": "32 33 93 152 301 455 697 798 821 885 2120 2141", "poses_and_their_eV_above_it_on_the_structures_mesh": [["Si to 1 Si", 0.0], ["Si to 1 Ni and 1 Si", 0.44]], "structure_Å": "F1 0.00 0.00 3.11; Si2 -1.21 0.69 2.28; H3 -2.48 0.00 2.66; H4 -1.25 2.14 2.65; Si(s) -0.88 0.49 -0.02"}, "run_times": ["a search for a fragment's poses with the learned potential PET-MAD (112 atoms): 309 s on 16 vCPUs (Intel Xeon).", "relaxations with a learned potential, and not DFT (112 atoms): 11 s on one shared H100.", "rev-vdW-DF2 relaxation of a slab, 5 runs (108 to 112 atoms): 33 to 417 s each on 16 vCPUs (AMD EPYC, Intel Xeon).", "rev-vdW-DF2 single point on a slab, with a search for lower electronic states, 3 runs (108 to 112 atoms): 26 to 305 s each on 16 vCPUs (AMD EPYC).", "r²SCAN+rVV10 single point on a slab, with a search for lower electronic states, 2 runs (108 to 112 atoms): 128 to 213 s each on 16 vCPUs (AMD EPYC).", "optB88-vdW single point on a slab, with a search for lower electronic states, 2 runs (108 to 112 atoms): 47 to 64 s each on 16 vCPUs (AMD EPYC).", "RPBE single point on a slab, with a search for lower electronic states, 2 runs (108 to 112 atoms): 30 to 45 s each on 16 vCPUs (AMD EPYC).", "rev-vdW-DF2 force constants of an adsorbate by finite differences in the DFT code (112 atoms): 300 s on 16 vCPUs (AMD EPYC)."]}